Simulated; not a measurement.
{"formula": "NaScV2O7", "space_group": "C2", "property": "spin–orbit splittings at the band edges", "method": {"name": "r²SCAN with spin–orbit coupling", "program": "dft", "known_error": "In our tests on 11 semiconductors with no atom heavier than tellurium, r²SCAN's split-off energies were typically 5% under the measured ones (in Carrier and Wei, arXiv:cond-mat/0403409), while its gaps are usually too narrow, and its spin splittings have had only one test against measurement (Sakano et al., arXiv:1205.3005)."}, "notes": ["The bands, and so the gap, were made self-consistent with spin–orbit coupling, with no atom moved.", "Coordinates of k are in the reciprocal axes of the conventional cell.", "The remaining notes are on the crystal's structure and ground state.", "In a chromate or an alkali metal's vanadate, the gap in r²SCAN can be too wide, as four were by 15 to 23% in our tests."], "values": {"r²SCAN_gap_without_the_coupling_eV": 3.54, "r²SCAN_gap_with_the_coupling_eV": 3.53, "valence_top_at": "zone-boundary point k = (0, 0, 0.5)", "conduction_bottom_at": "near k = (0.47, 0, 0.03)", "valence_spin_splitting_meV": 0, "valence_spin_splitting_coefficient_α_eV_Å": "under 0.05", "conduction_spin_splitting_meV": 12}, "structure": {"cell": {"a": 7.244, "b": 8.673, "c": 4.872, "beta": 103.15}, "sites": [["Na", "2a", 0, 0, 0], ["Sc", "2a", 0, 0.6136, 0], ["V", "4c", 0.2104, 0.2757, 0.4147], ["O", "2b", 0, 0.2032, 0.5], ["O", "4c", 0.1221, 0.7914, 0.2827], ["O", "4c", 0.1667, 0.4471, 0.2503], ["O", "4c", 0.2283, 0.6444, 0.8054]], "relaxed_in": "r²SCAN", "starting_structure": "a calculated one from the Open Quantum Materials Database"}, "ground_state": {"method": "r²SCAN", "program": "dft", "energy_above_hull_meV_per_atom": 0, "magnetic_order": "none"}, "notes_on_the_results": {"notes": ["Without the coupling, neither edge is a threefold level that lies clear of the other bands, so no split-off energy is given.", "Spins at the valence edge: the band's two branches lie within 1 meV of each other. Near the zone-boundary point k = (0, 0, 0.5) they have no splitting that is linear in k, or one with a coefficient under 0.05 eV Å. The fit gives about 0.005, which is too small to be resolved here.", "Spins at the conduction edge: the band's two branches lie 12 meV apart, with their spins along [1 0 −2]. The edge is a valley away from the k-points at which time reversal makes them meet, so it has no linear coefficient."]}, "run_times": {"this_property": ["r²SCAN+SOC single point with band energies (11 atoms, 60 k-points, with a search for the band edges over many further k-points): 13 s on 16 vCPUs (AMD EPYC)."]}}